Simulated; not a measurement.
{"formula": "Ca4AsPO", "space_group": "I4mm", "property": "point defect", "of": {"defect": "S on P's site"}, "method": {"name": "DD-RSH-CAM supercell at one k-point, with the atoms held where r²SCAN left them after a search in PBEsol, and corrected for its size", "program": "VASP 6.6.1, with our DFT code for the band gap and the permittivities, and pydefect 0.10.1 for the correction", "known_error": "Seventeen donors' levels were 0.19 eV from measured ones on average, but the six deeper than 0.1 eV were 0.4 off and the worst 1.7."}, "notes": ["Charges from +1 to −1 were calculated, in a supercell of 49 atoms whose images lie 10.1 Å apart. There, at one mean-value k-point, away from Γ, VASP relaxed ten defect structures with PBEsol, and then, with r²SCAN, the best at each charge that the defect held. A relaxation stops, often at its first step in the second functional, once it is predicted to gain under 4 meV more in the first or 8 meV in the second, and that gain is counted. One that runs out of steps may have up to 50 meV left. The size correction (after Kumagai and Oba) uses a static permittivity of 21 to 24 by axis.", "Only the nearest neighbours are listed, so longer bonds may be left out.", "The remaining notes are on the crystal's structure and ground state.", "The gap in r²SCAN is typically 20 to 30% too narrow, by our tests."], "caution": "Some of these results are doubtful; see the notes after them.", "structure": {"cell": {"a": 4.508, "c": 15.245}, "sites": [["Ca", "2a", 0, 0, 0], ["Ca", "2a", 0, 0, 0.3455], ["Ca", "4b", 0, 0.5, 0.1679], ["As", "2a", 0, 0, 0.8071], ["P", "2a", 0, 0, 0.5342], ["O", "2a", 0, 0, 0.164]], "relaxed_in": "r²SCAN", "starting_structure": "a calculated one from the Alexandria database"}, "values": {"host_band_gap_eV": 2.34, "stable_charges": [1, 0], "transition_levels": [{"charges": "+1/0", "above_valence_band_eV": 2.34, "below_conduction_band_eV": 0.0, "kind": "shallow donor"}]}, "ground_state": {"method": "r²SCAN", "program": "our DFT code", "energy_above_hull_meV_per_atom": 1, "magnetic_order": "none"}, "notes_on_the_results": {"notes": ["VASP then ran DD-RSH-CAM on two of the defect's structures and on the perfect cell, with the atoms held. Those are the states that were stable in r²SCAN or might become so, and the hybrid hasn't tested any other charge. The valence-band top is the perfect cell's highest level, moved by r²SCAN's step from its k-point to the true top, and the gap of 2.3 eV is DD-RSH-CAM's by our DFT code. DD-RSH-CAM's share of exact exchange falls from 100% at short range to 15% at long range, which is the inverse of the crystal's electronic permittivity, and is half way between at 0.4 Å.", "As the Fermi level rises through the gap, the defect's charge goes from +1 to 0. (+1/0) is shallow: no deeper state of its electron was found, and a hydrogen-like model with a calculated band mass of 0.32 free-electron masses binds it by under 0.01 eV. No negative state was found to be stable in the gap.", "Counting from the valence-band top, the study from r²SCAN's energies, in HSE06's gap of 2.0 eV, has (+1/0) shallow, under 0.01 eV from the conduction-band bottom by a hydrogen-like model.", "At a charge of +1, it has 9 Ca at 2.87 to 3.40 Å, where P had 9 Ca at 2.88 to 3.23 Å.", "In DD-RSH-CAM some of the charge is in a band at a charge of 0, so that state is left out.", "At a charge of −1 the extra electrons spread widely from each of the search's usual starting structures that settled in PBEsol, whose conduction band lies too low. So four distorted starting structures were relaxed again at a k-point where that band lies 0.49 eV higher. None gave a settled structure with those electrons localised in the gap. A DX centre isn't ruled out.", "These further numbers aren't settled. A state at a charge of 0 isn't counted, since some of the charge is in a band. If it is counted, then by DD-RSH-CAM's own states, at +1 and 0, (+1/0) lies 0.08 eV inside the conduction band. The energy of so spread an electron depends on the cell. At its one k-point, the perfect crystal's lowest empty level lies 0.48 eV above the conduction-band bottom, and the electron gains up to 0.26 eV by exchange with itself.", "A shallow level's depth isn't the hybrid's own, since the model takes its mass and permittivity from the study in r²SCAN. In our tests on nine oxides of Zn, Cd or main-group metals, DD-RSH-CAM's gap was always wider than the measured one, by 0.7 eV on average. So this gap may be too wide, and levels may lie nearer one edge or both than is given."]}, "run_times": {"this_property": ["Our DFT code, r²SCAN DFPT permittivity and Born charges with their ground state (7 atoms, 100 k-points, 600-point k-mesh for the density and further k-points of its own for the field's response): 80 s on 4 vCPUs (AMD EPYC).", "Our DFT code, RPA@r²SCAN dielectric matrix at one q-point with its ground state (7 atoms, 9 k-points, 646 empty bands, 150 eV screening cutoff): 8 s on 16 vCPUs (AMD EPYC).", "Our DFT code, DD-RSH-CAM single point (7 atoms, 75 k-points): 36 s on 16 vCPUs (Intel Xeon).", "Our DFT code, DD-RSH-CAM's screened stand-in single point with band energies (7 atoms, 75 k-points, bands at 1 k-point): 17 s on 16 vCPUs (AMD EPYC).", "Our DFT code, r²SCAN single point (7 atoms, 75 k-points): 5 s on 4 vCPUs (Intel Xeon).", "Our DFT code, HSE06 single point with band energies (7 atoms, 75 k-points, bands at 1 k-point): 16 s on 16 vCPUs (AMD EPYC).", "Our DFT code, r²SCAN single point with band energies (7 atoms, 147 k-points, bands at 4 k-points): 6 s on 4 vCPUs (Intel Xeon).", "Our DFT code, r²SCAN DFPT Γ-point phonons, permittivity and Born charges with their ground state (7 atoms, 100 k-points, 600-point k-mesh for the density and further k-points of its own for the field's response): 45 s on 16 vCPUs (Intel Xeon).", "pydefect, finite-size charge corrections, 10 runs: 2 to 4 s each on 4 vCPUs, summing to 25 s.", "Its runs, timed or not, include those on the perfect crystal, and the semilocal search for the defect's structures."]}}